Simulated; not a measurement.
{"formula": "Mo3Al8", "space_group": "C2/m", "property": "a calculation that gave no result", "of": {"calculation": "a search for hops corrected by DFT", "settings": {"ion": "Al", "by": "interstitial", "directions": 1}}, "method": {"name": "a search for hops corrected by DFT, for the crystal as relaxed in r²SCAN", "program": "UPET 0.3.1, and the DFT code"}, "caution": "The crystal's structure or ground state is in some doubt; see the notes after the results.", "structure": {"cell": {"a": 9.174, "b": 3.632, "c": 10.027, "beta": 100.9}, "sites": [["Mo", "2a", 0, 0, 0], ["Mo", "4i", 0.0947, 0, 0.6595], ["Al", "4i", 0.1865, 0, 0.2777], ["Al", "4i", 0.2723, 0, 0.9098], ["Al", "4i", 0.3681, 0, 0.5418], ["Al", "4i", 0.4604, 0, 0.1795]], "relaxed_in": "r²SCAN", "starting_structure": "a calculated one from the Materials Project"}, "ground_state": {"method": "r²SCAN", "program": "dft", "energy_above_hull_meV_per_atom": 0, "magnetic_order": "none"}, "notes_on_the_results": {"notes": ["No barrier is given for interstitial Al, since one candidate hop's saddle wasn't reached or wasn't sought, and the learned potential's rough energy halfway along it leaves open that this hop gives a lower path. The search ran in the learned potential PET-OMat, in a supercell of 55 atoms that repeats every 9.2 Å, with the crystal's lattice held. The interstitial is neutral, since the crystal is a metal. As the potential relaxes it, without DFT, the interstitial can rest in several forms. Form A is at (0.18, 0.00, 0.45), with 4 Al at 2.28 to 2.36 Å and 2 Mo at 2.48 to 2.62 Å. Form B, which is 0.51 eV higher, is a pair of Al atoms 2.28 Å apart that share one Al4 site. Energies are counted from the interstitial's lowest form, and the potential's values, with the same correction for the cell's size, are in brackets. Those, and the lengths of the hops, come from structures that the potential relaxed and DFT didn't. The interstitial's hop calculated in r²SCAN is one from form A to form A, in which 2 atoms move together, by 1.89 and 1.88 Å, with its saddle at 0.01 eV (0.09). The potential's own energies, on structures that it relaxed and DFT didn't, give 0.09 eV. Taken as they stand, DFT's give a path along b at 0.01 eV, which includes +0.03 eV for the cell's size, from structures that the potential relaxed and DFT didn't. That figure fails a check, so it may be far off, and doesn't count as a value. Within one search, any second potential only recalculates the energies, with no atom moved, and its figures aren't given here.", "The remaining notes are on the crystal's structure and ground state.", "The ground state's bands, in r²SCAN, touch or overlap only slightly, and that functional can close a real gap."]}, "run_times": {"this_calculation": ["The learned potential PET-MAD, relaxations and nudged elastic bands for an interstitial's hops (56 atoms, at least 24 paths, minima and saddles relaxed again with 221 atoms): 71 min on 16 vCPUs (AMD EPYC).", "The learned potential PET-OMat, relaxations and nudged elastic bands for an interstitial's hops (56 atoms, at least 23 paths, minima and saddles relaxed again with 221 atoms): 45 min on 16 vCPUs (AMD EPYC).", "The learned potential PET-OMat, finite-difference Hessian to precondition DFT's steps, 2 runs (56 atoms): 25 to 28 s each on 4 vCPUs (AMD EPYC).", "r²SCAN single point, 7 runs (56 atoms, 80 k-points): 39 to 80 s each on 16 vCPUs (AMD EPYC), summing to 5.9 min.", "Together these used 32 vCPU-hours."]}}